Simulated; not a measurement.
{"step": "SiFI2* → SiFI* + I*", "face": "C54-TiSi₂(131)", "about": "Part of a network of reactions for the thermal atomic layer deposition of TiSi2 on itself. The slab was cut from the crystal at rev-vdW-DF2's lattice (a = 4.805, b = 8.267, c = 8.541 Å), and is 7.5 Å thick, with its lowest 50% of atoms held and Si and Ti outermost. In rev-vdW-DF2 its surface energy is 10% above that of the lowest face that was tried, (111), at chemical potentials midway between those of the film's equilibria with its two neighbouring solids. In rev-vdW-DF2's tests of this slab with Cl, CO and an adatom, a finer k-mesh than the energies' moved an energy of adsorption by up to 0.01 eV (0.8%), a wider cell (where the site was the same) by 0.008 eV (0.5%), and more held layers by 0.01 eV (0.7%), where the percentages are of those energies' mean size. By rev-vdW-DF2's static energies this ending would take up more Si even at the film's Si-poor limit, so a lone fragment here binds to a face that would probably be partly covered. The film is taken to be this form of the crystal, though it may grow in another, or be amorphous.", "method": "Plane-wave PAW DFT in our DFT code. rev-vdW-DF2 made the structures and vibrations, from starts that learned potentials proposed, and r²SCAN+rVV10, optB88-vdW and RPBE are single points on those structures. optB88-vdW is close kin to rev-vdW-DF2, so their agreement shows little, and RPBE has no dispersion, so it binds large fragments too weakly. A star marks what is adsorbed. Each fragment is alone in its cell on a clean face, where a film that grows is crowded and rough. Energies are electronic, with no zero-point energy unless they say so. The slab is Ti24Si48, with its lowest 36 atoms held, in a cell of 1.11 nm² by 25 Å, with a dipole correction. Its k-mesh is 2×2 shifted for structures and 3×3 shifted for energies, which are extrapolated from a Gaussian smearing of 0.2 eV. Each energy had a search for lower electronic states. rev-vdW-DF2's also tested for a magnet, and the other methods have spin only where it found one. Wavenumbers are with the slab held still, so by the reduced mass the stretch of a bond to one of its atoms is too low, by up to about half where that atom is much the lighter. Reactants and products are each at their lowest found, and apart, from runs that aren't among those timed here. Atoms count as bonded within 1.22 times the sum of their covalent radii plus 0.1 Å, and hollows of different stacking aren't told apart.", "search": "The learned potential PET-MAD began 18 scans and 40 guesses with the bonds half made, and refined the lowest, which it also tried at 24 other places. Another learned potential climbed from 32 copies of the lowest tops. A second search began from a low pose of SiFI2* that DFT had relaxed. DFT tried 4 of the lowest paths, and a lower one may exist. Moves between sites and conformers are taken to be faster than the step. One calculator jumped between all these structures, which is the likely cause of any warning on its trajectory's energy.", "known_errors": ["Against 15 barriers of small molecules on Ru, Rh, Ir and NiAl, derived from measurements (three are those of functionals that match molecular beams, one of them RPBE), the mean absolute error was 0.41 eV (46% of the mean size) in rev-vdW-DF2, 0.50 (55%) in r²SCAN+rVV10, 0.35 (39%) in optB88-vdW and 0.16 (18%) in RPBE. On average rev-vdW-DF2 put the 7 from the gas 0.56 eV (77%) too low, the 5 splittings on the surface 0.29 eV (31%) too low and the 3 recombinations 0.28 eV (22%) too high. In rev-vdW-DF2, 29 differences between them of over 0.2 eV (0.87 on average) were 58% off, and 86% had the right sign. So rev-vdW-DF2 missed our pass mark (0.2 eV and 25%, with differences under 50% off and 85% right in sign). RPBE met it. Trends between faces are barely tested. No measured case had a halogen, a precursor or a large ligand, or was on Mo or a silicide.", "A random 162 steps were searched again on PET-MAD alone, about three times as hard and from another seed. In rev-vdW-DF2 its top was over 0.1 eV lower (about 14% of a typical barrier) in 24, and that much higher in 11. Only 10 of the lower ones were converged saddles that lead to the products, and those were at most 0.5 eV lower.", "As a test of the program alone, VASP made r²SCAN+rVV10 single points on the same structures for 1099 steps of smaller fragments without spin. Its barriers differed from our DFT code's by a mean 0.004 eV (0.6% of their mean size), and by at most 0.03."], "outcome": "The top is a saddle that was converged on DFT's forces, with a negative curvature along its mode. DFT relaxations from its two sides gave the structures before and after it. Those could stop at 0.05 eV/Å, so either may be a shelf and no true minimum.", "top_above_the_reactants_eV": {"rev-vdW-DF2": 0.05, "r²SCAN+rVV10": 0.07, "optB88-vdW": 0.04, "RPBE": 0.06, "range": "0.03 eV, of values near zero (0.03 eV without RPBE)"}, "reaction_energy_eV": {"rev-vdW-DF2": -0.72, "r²SCAN+rVV10": -0.94, "optB88-vdW": -0.73, "RPBE": -0.8, "range": "0.22 eV, 28% of their mean size (0.22 eV without RPBE)", "signs": "agree"}, "rates": {"about": "By transition-state theory, at kT/h over the highest in free energy of the top and the two sides, with no tunnelling, diffusion or count of equivalent paths. Where two fragments meet, a constant is per site, and is to be multiplied by both coverages. The adsorbate's atoms vibrate harmonically on a rigid slab, with imaginary modes and those under 50 cm⁻¹ raised to that, which understates the entropy of what is loosely bound.", "°C": [200, 300, 400], "forward": {"rev-vdW-DF2_zero_point_change_to_the_top_eV": -0.01, "rev-vdW-DF2_prefactor_over_the_top_at_300_°C_per_s": "3.2e+12", "log10_rate_constant_per_s": {"rev-vdW-DF2": [12.1, 12.2, 12.2], "r²SCAN+rVV10": [11.9, 12.0, 12.1], "optB88-vdW": [12.2, 12.3, 12.3], "RPBE": [11.9, 12.0, 12.1], "range": [0.3, 0.3, 0.2], "range_without_RPBE": [0.3, 0.3, 0.2]}}, "backward": {"rev-vdW-DF2_zero_point_change_to_the_top_eV": -0.01, "rev-vdW-DF2_prefactor_over_the_top_at_300_°C_per_s": "1.0e+13", "log10_rate_constant_per_s": {"rev-vdW-DF2": [5.0, 6.4, 7.4], "r²SCAN+rVV10": [2.4, 4.3, 5.6], "optB88-vdW": [5.0, 6.4, 7.4], "RPBE": [4.0, 5.6, 6.7], "range": [2.6, 2.1, 1.8], "range_without_RPBE": [2.6, 2.1, 1.8]}}}, "in_rev-vdW-DF2": {"apart": {"SiFI2*": "Si to 1 Si and 2 Ti; I to 1 Ti (×2)", "SiFI*": "F to 1 Ti; Si to 3 Si and 2 Ti; I to 1 Ti", "I*": "I to 1 Ti"}, "along_the_path": {"before": {"eV_against_the_top_on_the_structures_mesh": -0.05, "parting_Si2–I4_Å": 2.74, "bonded": "Si to 1 Si and 2 Ti; I to 1 Ti (×2)"}, "top": {"eV_against_the_top_on_the_structures_mesh": 0.0, "parting_Si2–I4_Å": 3.23, "bonded": "Si to 2 Ti; I to 1 Ti (×2)"}, "after": {"eV_against_the_top_on_the_structures_mesh": -0.21, "parting_Si2–I4_Å": 4.97, "bonded": "Si to 1 Si and 1 Ti; I to 1 Ti (×2)"}}, "at_the_top": {"bonds_to_the_slab_Å": {"Si2–Ti(s)": [2.44, 3.14], "I3–Ti(s)": [2.75], "I4–Ti(s)": [2.72]}, "own_bonds_Å": {"F1–Si2": 1.61, "Si2–I3": 2.76}, "bader_charge_e": -0.8, "bader_charges_e": {"F1": -0.86, "Si2": 0.95, "I3": -0.42, "I4": -0.46}, "work_function_eV": {"clean": 4.38, "with_it": 4.89}, "d_band_centre_of_the_bonded_atoms_when_clean_eV": 1.04, "largest_move_of_a_slab_atom_Å": 0.15, "wavenumbers_cm-1": "65i 30 38 44 63 103 107 142 145 171 248 820", "structure_Å": "F1 0.00 0.00 3.17; Si2 -0.47 0.61 1.76; I3 -0.76 3.16 2.76; I4 -3.57 0.32 2.59; Ti(s) 0.05 0.21 -0.59; Ti(s) -0.86 3.19 0.01; Ti(s) -4.49 -0.04 0.06"}}, "run_times": ["a search for a fragment's poses with the learned potential PET-MAD (76 atoms): 377 s on 16 vCPUs (Intel Xeon).", "a search for a step's saddles with the learned potential PET-MAD, 2 runs (76 atoms): 853 to 1,069 s each on 16 vCPUs (AMD EPYC, Intel Xeon).", "rev-vdW-DF2 search for a saddle and its ends in our DFT code, with the learned potential PET-MAD choosing the steps, 2 runs (76 atoms): 309 to 443 s each on 16 vCPUs (AMD EPYC).", "rev-vdW-DF2 relaxation of a slab in our DFT code (72 atoms): 31 s on 16 vCPUs (AMD EPYC).", "rev-vdW-DF2 single point on a slab in our DFT code, with a search for lower electronic states, 3 runs (72 to 76 atoms): 14 to 344 s each on 16 vCPUs (AMD EPYC, Intel Xeon).", "r²SCAN+rVV10 single point on a slab in our DFT code, with a search for lower electronic states, 2 runs (72 to 76 atoms): 86 to 104 s each on 16 vCPUs (AMD EPYC).", "optB88-vdW single point on a slab in our DFT code, with a search for lower electronic states, 2 runs (72 to 76 atoms): 31 to 49 s each on 16 vCPUs (AMD EPYC).", "RPBE single point on a slab in our DFT code, with a search for lower electronic states, 2 runs (72 to 76 atoms): 25 to 40 s each on 16 vCPUs (AMD EPYC, Intel Xeon).", "searches for saddles and their ends with a learned potential, and not DFT (76 atoms): 18 s on one shared H100.", "rev-vdW-DF2 force constants of an adsorbate by finite differences in our DFT code (76 atoms): 218 s on 16 vCPUs (AMD EPYC)."]}